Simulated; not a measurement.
{"formula": "C7H7CeN2O8", "space_group": "P-1", "property": "relaxed structure and formation energy", "method": {"name": "r²SCAN+rVV10", "program": "dft", "known_error": "On molecular and organic crystals with hydrogen in our tests, none with a Hubbard U, it put 14 formation energies 0.1 eV per atom below their measured enthalpies, and made volumes 5% too small, on average."}, "notes": ["The hull is built from a list of measured and predicted phases of these elements, in the same method. Most of those were relaxed by a learned potential and then loosely by DFT, which in a few left the potential's cell as it was.", "The formation energy leaves out zero-point energy, which matters with so much hydrogen.", "An organic compound can lie far above the hull and still keep, since its bonds change only over high barriers.", "The groups are judged by their atoms' distances, and leave out bonds to metals.", "A label such as C1 counts that element's sites, in the structure's order.", "The formation energy is relative to fcc Ce, graphite, O₂ molecules, N₂ molecules and H₂ molecules.", "Our list of phases has no other structure of this formula, so none was compared.", "r²SCAN leaves the 4f electron of trivalent Ce at the Fermi level, which can make an insulator a metal. A partly filled 4f shell has several states in r²SCAN, and a calculation can end in one that is up to 0.1 eV per atom above the lowest.", "Beside the open 4f shell of trivalent Ce, Eu or Yb, the gap in r²SCAN+rVV10 usually opens at the 4f levels, and was 4 to 8 times too narrow in our tests on five oxides.", "r²SCAN+rVV10 can choose the wrong magnetic order, or give one to a crystal that really has none.", "The moment on Ce is the spin alone, without the orbital moment, which opposes the spin and is usually larger."], "caution": "Some of these results are doubtful; see the notes after them.", "structure": {"cell": {"a": 7.821, "b": 8.589, "c": 8.662, "alpha": 115.48, "beta": 100.12, "gamma": 97.42}, "sites": [["Ce", "2i", 0.1641, 0.4202, 0.1755], ["C", "2i", 0.0719, 0.9953, 0.0715], ["C", "2i", 0.1096, 0.345, 0.7503], ["C", "2i", 0.2272, 0.221, 0.7462], ["C", "2i", 0.243, 0.0892, 0.5887], ["C", "2i", 0.4185, 0.1305, 0.9023], ["C", "2i", 0.4337, -0.0024, 0.7445], ["C", "2i", 0.4404, 0.5251, 0.5652], ["O", "2i", 0.0089, 0.3251, 0.6116], ["O", "2i", 0.0554, 0.8504, 0.0775], ["O", "2i", 0.0791, 0.7054, 0.7162], ["O", "2i", 0.1135, 0.467, 0.9026], ["O", "2i", 0.1927, 0.1318, 0.1708], ["O", "2i", 0.2832, 0.5268, 0.5019], ["O", "2i", 0.2978, 0.7279, 0.2512], ["O", "2i", 0.4922, 0.4392, 0.2784], ["N", "2i", 0.3121, 0.2395, 0.9037], ["N", "2i", 0.3441, 0.9756, 0.5881], ["H", "2i", 0.0236, 0.7184, 0.6135], ["H", "2i", 0.1608, 0.6315, 0.667], ["H", "2i", 0.1722, 0.0745, 0.4617], ["H", "2i", 0.226, 0.7768, 0.1864], ["H", "2i", 0.3233, 0.8156, 0.3794], ["H", "2i", 0.4931, 0.1509, 0.0299], ["H", "2i", 0.4782, 0.0902, 0.2554]], "relaxed_in": "r²SCAN+rVV10", "before_relaxation": {"source": "a measured one from the Crystallography Open Database", "space_group": "P-1", "cell": {"a": 8.03, "b": 8.716, "c": 8.82, "alpha": 115.51, "beta": 101.75, "gamma": 96}, "sites": [["Ce", "2i", 0.1608, 0.4144, 0.1768], ["C", "2i", 0.0713, 0.9932, 0.0705], ["C", "2i", 0.104, 0.3433, 0.7526], ["C", "2i", 0.2237, 0.2209, 0.7482], ["C", "2i", 0.2415, 0.0952, 0.5929], ["C", "2i", 0.4155, 0.1296, 0.9008], ["C", "2i", 0.4331, 0.0035, 0.7456], ["C", "2i", 0.4433, 0.5266, 0.565], ["O", "2i", 0.0054, 0.3237, 0.6147], ["O", "2i", 0.0575, 0.8498, 0.073], ["O", "2i", 0.0757, 0.6984, 0.7121], ["O", "2i", 0.1073, 0.4611, 0.9029], ["O", "2i", 0.189, 0.1263, 0.17], ["O", "2i", 0.2868, 0.5229, 0.5014], ["O", "2i", 0.2979, 0.7188, 0.2507], ["O", "2i", 0.4843, 0.4293, 0.2792], ["N", "2i", 0.3079, 0.2372, 0.9034], ["N", "2i", 0.3444, 0.9827, 0.5903], ["H", "2i", 0.0255, 0.704, 0.6205], ["H", "2i", 0.1535, 0.6401, 0.6878], ["H", "2i", 0.1808, 0.0886, 0.4878], ["H", "2i", 0.2434, 0.7586, 0.1874], ["H", "2i", 0.3264, 0.7999, 0.3553], ["H", "2i", 0.4803, 0.1397, 0.0061], ["H", "2i", 0.4908, 0.0689, 0.2502]]}}, "values": {"formation_energy_eV_per_atom": -1.009, "energy_above_hull_meV_per_atom": 148, "cohesive_energy_eV_per_atom": 5.29, "band_gap_eV": 0.35, "gap_is_direct": true, "least_direct_gap_eV": 0.35, "density_g_per_cm3": 2.56, "volume_Å3_per_atom": 10.06, "magnetic_order": "ferromagnetic", "kind_of_order_is_decided_in_this_method": false, "net_moment_μB_per_formula_unit": 1.0, "covalent_groups_of_non_metals_per_formula_unit": {"C2O4": 1, "C5H3N2O2": 1, "H2O": 2}, "dimensions_of_bonding": 2, "is_polar": false, "nearest_neighbours_Å": {"O–H": 0.98, "C–H": 1.08, "C–O": 1.24, "C–N": 1.33, "Ce–O": 2.46}, "neighbours": {"Ce": "9 O at 2.46 to 2.86 Å and 1 N at 2.75 Å", "C1, C2 and C7": "2 O at 1.24 to 1.28 Å (122 to 126° apart) and 1 C at 1.49 to 1.56 Å", "C3": "1 N at 1.34 Å and 2 C at 1.39 and 1.49 Å", "C4, C5 and C6": "1 H at 1.08 to 1.09 Å, 1 N at 1.33 Å and 1 C at 1.39 Å (N–C–C 121°)", "O1": "1 C at 1.24 Å and 1 Ce at 2.86 Å", "O2, O5, O6 and O8": "1 C at 1.25 to 1.26 Å and 1 Ce at 2.50 to 2.53 Å", "O3 and O7": "2 H at 0.98 to 1.00 Å (100 to 106° apart) and 1 Ce at 2.46 to 2.57 Å", "O4": "1 C at 1.28 Å and 2 Ce at 2.54 and 2.59 Å", "N1": "2 C at 1.33 and 1.34 Å (117° apart) and 1 Ce at 2.75 Å", "N2": "2 C at 1.33 Å (117° apart)", "H1, H2 and H4": "1 O at 0.98 Å, facing 1 O at 1.78 to 1.84 Å (O–H···O 153 to 169°)", "H3, H6 and H7": "1 C at 1.08 to 1.09 Å", "H5": "1 O at 1.00 Å, facing 1 N at 1.70 Å (O–H···N 172°)"}, "shortest_distances_of_other_pairs_Å": {"Ce–C": 3.09}, "lowest_mixture_of_other_formulas": [{"formula": "NH4HCO3", "space_group": "Pccn", "share_of_atoms": 0.509, "formation_energy_eV_per_atom": -0.965, "structure_is_from": "the Materials Project"}, {"formula": "C", "share_of_atoms": 0.182}, {"formula": "Ce(CO3)(OH)", "space_group": "P2_12_12_1", "share_of_atoms": 0.178, "formation_energy_eV_per_atom": -2.346, "structure_is_by_analogy": true}, {"formula": "Ce2(CO3)3", "space_group": "I2_13", "share_of_atoms": 0.102, "formation_energy_eV_per_atom": -2.42, "structure_is_by_analogy": true}, {"formula": "N2", "space_group": "P4_2/mnm", "share_of_atoms": 0.029, "formation_energy_eV_per_atom": -0.047, "structure_is_from": "the Materials Project"}], "energy_above_that_mixture_meV_per_atom": 148}, "measured": ["Measured at 298 K: a = 8.030 Å, b = 8.716 Å, c = 8.820 Å, α = 115.51°, β = 101.75° and γ = 96.00° (Wang and Wang, Acta Crystallographica E, 2008; COD 2219652). The relaxed volume is 5.5% smaller. In the measured cell, the relaxed fractional coordinates put every atom but H within 0.11 Å of its measured place, and every H within 0.23 Å. A measured place of H is often rough, above all where it was found with X-rays, which hardly see H and put it too near the atom that it is bonded to."], "notes_on_the_results": {"notes": ["DFT reaches this structure both by itself and after a learned potential has taken the relaxation's first steps. No distortion of lower symmetry was looked for, except any that an order of spins or orbitals brings, so the crystal may be unstable against one.", "Another state ties with parallel spins, which are shown by convention.", "Its volume ends 5% smaller than in the measured structure from which it began. The calculation leaves out thermal and zero-point expansion.", "Through its 9 O and 1 N, Ce shares an edge with 1 Ce. That count leaves out C.", "The strongest bonds, judged by their lengths, form layers, and the shortest contact between those is N–H at 1.70 Å. Between atoms other than H it is O–O at 2.69 Å.", "The magnetic order is undecided, since the lowest states are too close to rank with confidence.", "The magnetic order is in doubt, since the runs that ranked the orders may have filled the orbitals differently.", "The band gap is direct, at the zone-boundary point k = (0, 0.5, −0.5). Both edges of the gap belong to the majority spin. The valence bands are as high at the zone-boundary point k = (0.5, 0, −0.5), to within 0.01 eV. Here k is in the reciprocal axes of the conventional cell."]}, "run_times": {"relaxation_and_ground_state": ["The learned potential PET-MAD, first guess at the structure, which DFT may not use (50 atoms): 18 s on 4 vCPUs (Intel Xeon).", "r²SCAN+rVV10 single point, 25 runs: from 30 s (50 atoms, 36 k-points, light settings) to 31 min (100 atoms, 24 k-points, spin-polarised, light settings) on 16 vCPUs (AMD EPYC), summing to 3.6 h.", "r²SCAN+rVV10 single point, 3 runs (spin-polarised): from 7.4 min (50 atoms, 128 k-points) to 20 min (100 atoms, 50 k-points) on 32 vCPUs (AMD EPYC), summing to 36 min.", "r²SCAN+rVV10 relaxation, with its SCF unconverged, 5 runs (spin-polarised): from 3.3 min (50 atoms, 3×3×3 k-mesh) to 15 min (100 atoms, 50 k-points) on 16 vCPUs, summing to 44 min.", "r²SCAN+rVV10 relaxation, 5 runs (spin-polarised): from 8.4 min (50 atoms, 96 k-points, 2 steps) to 28 min (50 atoms, 48 k-points, 19 steps) on 32 vCPUs (AMD EPYC), summing to 89 min.", "r²SCAN+rVV10 single point, with its SCF unconverged, 2 runs (50 atoms, 128 k-points, spin-polarised): 12 to 14 min each on 16 vCPUs (AMD EPYC).", "r²SCAN+rVV10 single point with band energies, with its SCF unconverged, 4 runs (50 atoms, 96 k-points, spin-polarised): from 7.4 min to 19 min (both of those: bands at 40 k-points) on 16 vCPUs (AMD EPYC), summing to 49 min.", "r²SCAN+rVV10 single point with band energies, 2 runs (50 atoms, 96 k-points, spin-polarised): 5.1 min (bands at 40 k-points) and 7.9 min (bands at 191 k-points) on 32 vCPUs (AMD EPYC).", "Together these used 163 vCPU-hours."]}}